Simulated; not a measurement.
{"formula": "MgRhF5", "space_group": "C2/c", "property": "refractive index and optical absorption", "method": {"name": "r²SCAN by independent particles, moved to HSE06's gap, without excitons, local fields, phonons or spin–orbit coupling", "program": "dft"}, "notes": ["If this gap lies between the filled and the empty d levels of Rh, excitations within that shell can absorb light far below it.", "The onsets share the error of HSE06's gap. In our tests on 13 compounds of Ru, Rh or Os without moments, to which it gave under 2.3 eV, HSE06's gap was always wider than the measured one, by 0.35 eV on average.", "Coordinates of k are in the reciprocal axes of the conventional cell.", "The remaining notes are on the crystal's structure and ground state.", "In our tests on compounds of Rh, Ir, Pd, Pt or Au with oxygen or a halogen, the gap in r²SCAN was typically 30 to 50% narrower than HSE06's, which may itself be too wide."], "caution": "Some of these results are doubtful; see the notes after them.", "structure": {"cell": {"a": 5.179, "b": 10.076, "c": 7.27, "beta": 108.71}, "sites": [["Mg", "4e", 0, 0.272, 0.25], ["Rh", "4a", 0, 0, 0], ["F", "4e", 0, 0.9174, 0.25], ["F", "8f", 0.1988, 0.1556, 0.1398], ["F", "8f", 0.1746, 0.3868, 0.4612]], "relaxed_in": "r²SCAN", "starting_structure": "a calculated one from the Alexandria database"}, "values": {"refractive_index_at_long_wavelengths": 1.62, "electronic_permittivity": 2.62, "refractive_index_at_589_nm": 1.65, "refractive_index_at_589_nm_by_polarisation": {"nearly perpendicular to the bc plane": 1.56, "along b": 1.62, "at 4° from c": 1.75}, "birefringence_at_long_wavelengths": 0.145, "birefringence_at_589_nm": 0.187, "abbe_number": 25, "onset_of_direct_absorption_at_1_per_μm_eV": 3.85, "onset_above_band_gap_eV": 0.23, "onset_of_direct_absorption_at_10_per_μm_eV": 4.04, "direct_absorption_at_589_nm_per_μm": 0, "efficiency_of_an_ideal_solar_cell_0.5_μm_thick_by_direct_absorption_percent": 0.2}, "ground_state": {"method": "r²SCAN", "program": "dft", "energy_above_hull_meV_per_atom": 117, "magnetic_order": "none"}, "notes_on_the_results": {"notes": ["The shift to HSE06's gap, of 1.87 eV, is probably set by d or f levels. It would then be false for the other transitions, and this spectrum far from the real one.", "Every transition is moved up by 1.87 eV, which makes the least direct gap 3.62 eV, as in HSE06. That is also its band gap.", "The transition across r²SCAN's least direct gap, at the zone-boundary point k = (0, 1, 0), is forbidden or nearly so: its Kane energy 2|p|²/m is under 0.01 eV. No transition at that point up to 3.0 eV higher has a mean Kane energy of 1 eV.", "Some polarisation reaches 1 per μm at 3.82 eV, and at 4.49 eV all of them do, a spread of 0.67 eV. The first polarisation lies along c and the last along b, 90° apart.", "Up to 11 eV, the mean ε₂, smoothed by 0.1 eV, has peaks of 1.7 at 4.2 eV and 5.4 at 9.3 eV.", "The shift exceeds the gap that it corrects, so the strength of the absorption near the edge is uncertain.", "Spin–orbit coupling, which is left out, narrows the band gap by 0.05 eV, and may move the onsets by as much.", "The remaining notes are on the crystal's structure and ground state.", "The crystal's relaxation moved far from the starting structure.", "Another structure of this formula, one built by analogy with a form of MgCoF₅, in space group C2/c too but with its atoms arranged differently, lies 38 meV per atom below the crystal."], "on_the_method": {"known_error": "In our test on pyrite, in which so large a shift was set by d levels, this method put the edge of absorption over 1 eV too high."}}, "run_times": {"this_property": ["HSE06 single point with band energies (14 atoms, 75 k-points, bands at 7 k-points): 29 s on 16 vCPUs (AMD EPYC).", "r²SCAN single point with independent-particle optics (14 atoms, 96 k-points, 24-point k-mesh for the optics, 113 bands, k·p interpolation between the k-points): 50 s on 4 vCPUs (AMD EPYC).", "r²SCAN single point with independent-particle optics (14 atoms, 96 k-points, 1 k-point for the optics, 30 empty bands): 17 s on 4 vCPUs (AMD EPYC).", "Together these used 12 vCPU-minutes."]}}